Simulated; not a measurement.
{"material": "amorphous Ti₅₇Ta₂₃Pb₁₂Si₈ oxide", "nominal_atomic_percent": {"O": 66.61, "Pb": 4.01, "Si": 2.67, "Ta": 7.68, "Ti": 19.03}, "how_its_cells_were_made": "The learned potential PET-MAD-S 1.6 cooled 6 melts of about 102 atoms (starting temperature 3100 to 4000 K) at 69 to 88 K/ps, with its pressure corrected to DFT's, to 45% of their starting temperature, and then to 300 K in a few ps. VASP, in r²SCAN+rVV10 without spin, then relaxed each glass's atoms and volume at 0 K. Springs kept the hot anions from pairing. So fast a quench leaves more disorder than a real glass has, and the composition may really crystallise or unmix.", "cell": "Number 4 of 6. One cell's values scatter about the glass's.", "atoms_in_the_cell": {"O": 68, "Pb": 4, "Si": 2, "Ta": 8, "Ti": 20}, "structure": {"method": "A learned potential's quench, last relaxed in r²SCAN+rVV10 by our DFT code.", "cubic_cell_side_angstrom": 10.863, "positions_angstrom": {"O": [[9.72, 10.59, 2.42], [3.13, 5.16, 7.72], [3.06, 2.9, 6.36], [9.74, 8.09, 1.21], [2.19, 3.1, 9.67], [1.51, 10.24, 2.88], [5.94, 7.54, 8.31], [8.41, 7.92, 6.27], [1.83, 1.59, 1.39], [7.03, 10.38, 7.15], [10.34, 5.38, 6.49], [1.06, 7.21, 0.05], [4.97, 2.91, 10.52], [0.31, 2.0, 6.69], [3.17, 8.94, 0.93], [10.38, 6.29, 3.91], [6.62, 0.32, 9.63], [8.52, 4.39, 3.55], [3.81, 0.49, 5.58], [5.07, 1.39, 7.78], [10.45, 3.74, 10.28], [2.02, 1.54, 4.16], [3.41, 6.8, 9.96], [8.04, 8.75, 3.53], [0.72, 10.1, 0.22], [2.88, 8.64, 4.78], [9.26, 10.56, 5.52], [7.53, 2.01, 3.26], [2.01, 5.99, 5.39], [7.14, 5.38, 5.4], [9.55, 5.27, 1.32], [1.25, 4.3, 1.53], [1.96, 7.09, 2.69], [7.01, 4.46, 0.33], [5.1, 8.29, 3.06], [5.25, 3.94, 5.79], [3.6, 3.15, 1.86], [0.45, 7.93, 6.36], [4.1, 5.94, 1.41], [8.99, 9.59, 10.03], [10.07, 7.22, 9.0], [10.1, 1.46, 4.12], [5.54, 5.17, 9.16], [3.11, 8.27, 7.66], [6.7, 8.73, 0.41], [4.11, 0.16, 2.77], [6.2, 4.37, 2.94], [10.18, 2.73, 1.84], [7.07, 2.99, 8.95], [4.34, 5.99, 4.17], [6.39, 10.62, 4.54], [6.1, 8.28, 5.54], [8.62, 1.15, 0.46], [1.22, 10.47, 5.54], [5.32, 2.29, 4.14], [3.0, 4.05, 3.98], [8.12, 6.04, 7.82], [0.6, 9.32, 8.69], [2.34, 0.22, 7.69], [6.82, 2.08, 6.14], [3.39, 0.48, 10.6], [4.75, 6.41, 6.43], [7.53, 6.8, 2.16], [8.88, 1.34, 7.8], [10.64, 8.65, 3.89], [8.83, 3.26, 5.62], [6.86, 10.63, 1.89], [0.51, 3.74, 4.17]], "Pb": [[1.15, 5.1, 9.11], [10.37, 1.48, 9.71], [4.55, 10.19, 8.81], [7.5, 6.84, 9.98]], "Si": [[6.13, 3.87, 9.93], [10.6, 4.06, 0.99]], "Ta": [[7.0, 3.5, 4.71], [10.63, 8.56, 10.35], [1.64, 9.26, 7.18], [6.79, 6.75, 6.65], [4.36, 4.7, 2.69], [3.52, 4.85, 5.86], [3.2, 2.33, 0.08], [1.2, 7.33, 4.33]], "Ti": [[4.55, 7.74, 4.7], [9.54, 1.58, 6.07], [4.3, 6.49, 8.48], [2.19, 10.54, 1.12], [10.01, 4.6, 4.79], [7.61, 10.46, 0.03], [2.72, 7.24, 0.85], [9.36, 7.65, 2.87], [7.6, 9.68, 5.68], [7.81, 5.05, 1.92], [2.92, 10.66, 4.06], [10.68, 10.6, 3.96], [6.67, 8.67, 2.24], [1.76, 2.99, 2.95], [1.96, 1.34, 6.27], [4.82, 2.0, 6.07], [9.03, 1.41, 2.31], [7.0, 1.4, 8.03], [9.76, 6.93, 7.19], [5.92, 0.76, 3.23]]}}, "density": {"method": "The volume that VASP's r²SCAN+rVV10 gave after the learned potential's quench.", "known_error": "It was 4% from the measured density (root mean square) in 45 oxide glasses and dense films.", "g_per_cm3": 5.67}, "thermal_conductivity": {"method": "Calculated by the harmonic theory of Allen and Feldman, in r²SCAN+rVV10 without spin, by our plane-wave PAW DFT code. That relaxed the cell's atoms again at its volume, to 0.003 eV/Å, and found its force constants by perturbation theory, at 500 eV and Γ. They were interpolated to 4×4×4 wavevectors, with the long-ranged forces of the Born charges. A mode's diffusivity sums its couplings to the others by the heat flux, and we gave that sum's delta function a Gaussian's standard deviation of 1.1 meV, which is four spacings of the lower half of the modes. The modes have Bose–Einstein statistics, and the structure is frozen at every temperature. Anharmonicity, the long free paths of sound waves, any electrons' heat and a film's interfaces are left out.", "known_error": "It usually reads low, and it failed its check on films. For about 55 bulk oxide glasses at room temperature, it gave a median 0.8 of the measured value, and 0.65 to 1.1 for eight in ten. About a quarter of those were measured as diffusivities, which we multiplied by our own heat capacities. For 19 oxide and nitride films the median was 0.8 too, but that range was 0.5 to 1.6, and it predicted the changes between one laboratory's films no better than assuming none. In–Zn and In–Ga–Zn oxides read 0.45 to 0.75, and no oxide of Hf or Zr could be checked. Other temperatures are nearly unchecked, and the cold values can be much lower still, as Si₃N₄'s was at 100 K.", "at_300_k_w_per_m_k": 0.849, "along_x_y_and_z_at_300_k_w_per_m_k": [0.89, 0.862, 0.796], "by_temperature_w_per_m_k": {"100 K": 0.395, "150 K": 0.566, "200 K": 0.692, "250 K": 0.783, "300 K": 0.849, "400 K": 0.935, "500 K": 0.985, "600 K": 1.01}}, "dielectric_response": {"method": "Perturbation theory in r²SCAN+rVV10 by our DFT code, on a shifted 2×2×2 mesh, with the ions' part from the harmonic modes at Γ. One soft mode can dominate that part in a cell.", "known_error": "These weren't themselves checked against measurements. In 356 oxide cells both constants were a median 2% above those of a method in VASP, whose static constant erred by about 25% against measured oxides. That one was 1.6 to 1.8 times too high for five of nine films with much La or Zr, and only 0.4 to 0.6 of the four highest measured constants, those of Nb₂O₅, SrTa₂O₆, LaLuO₃ and a bismuth borate.", "electronic_dielectric_constant": 4.97, "static_dielectric_constant": 23.7, "mean_born_charges_e": {"O": -2.57, "Pb": 3.4, "Si": 4.16, "Ta": 6.29, "Ti": 5.12}}, "run_times": ["r²SCAN+rVV10 relaxation, perturbation theory with a field and Allen–Feldman sums in our DFT code (102 atoms): 679 s on 16 vCPUs (AMD EPYC)."]}